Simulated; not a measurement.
{"material": "amorphous Zr₆₀Hf₂₅Al₁₅ oxide", "nominal_atomic_percent": {"Al": 5.13, "Hf": 8.55, "O": 65.81, "Zr": 20.51}, "how_its_cells_were_made": "The learned potential PET-MAD-S 1.6 cooled 6 melts of about 99 atoms (starting temperature 4100 to 4400 K) at 91 to 97 K/ps, with its pressure corrected to DFT's, to 45% of their starting temperature, and then to 300 K in a few ps. VASP, in r²SCAN+rVV10 without spin, then relaxed each glass's atoms and volume at 0 K. Springs kept the hot anions from pairing. So fast a quench leaves more disorder than a real glass has, and the composition may really crystallise or unmix.", "cell": "Number 2 of 6. One cell's values scatter about the glass's.", "atoms_in_the_cell": {"Al": 4, "Hf": 9, "O": 66, "Zr": 21}, "structure": {"method": "A learned potential's quench, last relaxed in r²SCAN+rVV10 by our DFT code.", "cubic_cell_side_angstrom": 10.792, "positions_angstrom": {"Al": [[1.55, 1.1, 1.02], [3.35, 5.98, 9.43], [5.04, 7.88, 0.25], [2.71, 7.12, 2.21]], "Hf": [[2.67, 9.46, 10.58], [7.42, 9.8, 1.87], [7.95, 7.75, 9.7], [8.51, 5.12, 1.75], [3.5, 9.81, 6.53], [7.24, 2.11, 2.12], [4.8, 0.83, 4.11], [4.93, 0.91, 0.07], [8.39, 4.57, 7.68]], "O": [[1.69, 5.47, 9.61], [9.41, 1.95, 4.98], [8.15, 0.57, 7.01], [4.25, 7.96, 6.68], [9.97, 7.83, 8.96], [7.82, 6.4, 8.17], [6.28, 8.15, 1.58], [2.07, 4.72, 5.79], [0.86, 8.47, 10.59], [5.75, 6.19, 5.33], [1.21, 6.6, 7.35], [0.44, 2.42, 1.4], [0.08, 10.26, 7.95], [3.44, 7.55, 10.19], [2.62, 8.83, 1.86], [5.98, 7.34, 9.62], [7.01, 0.56, 0.36], [7.64, 9.07, 3.87], [8.16, 9.69, 9.1], [7.85, 6.39, 3.33], [3.89, 5.75, 7.75], [10.18, 5.49, 3.33], [10.17, 4.27, 6.68], [8.46, 2.85, 8.68], [0.14, 8.26, 3.43], [3.19, 0.56, 1.05], [8.62, 0.65, 2.53], [0.75, 2.77, 9.28], [6.29, 2.34, 4.0], [1.21, 0.24, 10.3], [1.35, 6.3, 1.48], [2.67, 3.25, 7.79], [8.85, 6.55, 0.29], [7.87, 4.31, 5.65], [5.4, 2.56, 1.21], [2.88, 9.99, 8.53], [9.72, 6.83, 5.91], [2.99, 0.95, 6.63], [4.76, 9.66, 10.72], [6.53, 5.33, 1.51], [4.31, 6.61, 1.58], [4.37, 4.63, 10.03], [8.09, 3.32, 0.65], [9.49, 9.38, 5.75], [6.22, 4.49, 7.55], [3.45, 10.06, 4.41], [8.66, 3.39, 3.01], [8.85, 9.12, 0.63], [5.46, 10.67, 5.81], [0.68, 3.16, 3.97], [0.55, 0.25, 4.65], [10.37, 4.66, 0.79], [9.48, 1.01, 10.16], [3.27, 2.02, 3.94], [6.86, 8.39, 6.91], [5.88, 1.73, 9.03], [9.99, 4.94, 9.1], [5.08, 4.74, 3.42], [1.75, 8.71, 5.96], [4.54, 3.04, 6.18], [0.74, 2.02, 6.79], [2.86, 7.03, 3.96], [0.79, 0.04, 2.21], [3.55, 1.81, 9.59], [2.82, 4.03, 1.86], [5.84, 0.24, 2.51]], "Zr": [[9.29, 7.65, 4.2], [0.14, 6.48, 10.51], [4.62, 3.31, 8.34], [2.41, 2.7, 5.58], [9.85, 3.08, 10.27], [2.74, 6.67, 5.97], [4.66, 4.41, 1.29], [10.74, 8.18, 7.05], [1.96, 1.23, 8.45], [5.87, 6.61, 3.14], [7.72, 0.92, 9.08], [5.91, 4.04, 5.18], [10.2, 9.86, 9.99], [10.39, 1.41, 3.21], [7.34, 9.85, 5.86], [5.82, 6.68, 7.38], [10.15, 0.62, 6.31], [9.67, 4.07, 4.75], [0.99, 4.46, 7.88], [1.65, 9.53, 3.6], [0.97, 4.38, 2.26]]}}, "density": {"method": "The volume that VASP's r²SCAN+rVV10 gave after the learned potential's quench.", "known_error": "It was 4% from the measured density (root mean square) in 45 oxide glasses and dense films.", "g_per_cm3": 6.19}, "thermal_conductivity": {"method": "Calculated by the harmonic theory of Allen and Feldman, in r²SCAN+rVV10 without spin, by our plane-wave PAW DFT code. That relaxed the cell's atoms again at its volume, to 0.003 eV/Å, and found its force constants by perturbation theory, at 500 eV and Γ. They were interpolated to 4×4×4 wavevectors, with the long-ranged forces of the Born charges. A mode's diffusivity sums its couplings to the others by the heat flux, and we gave that sum's delta function a Gaussian's standard deviation of 1.1 meV, which is four spacings of the lower half of the modes. The modes have Bose–Einstein statistics, and the structure is frozen at every temperature. Anharmonicity, the long free paths of sound waves, any electrons' heat and a film's interfaces are left out.", "known_error": "It usually reads low, and it failed its check on films. For about 55 bulk oxide glasses at room temperature, it gave a median 0.8 of the measured value, and 0.65 to 1.1 for eight in ten. About a quarter of those were measured as diffusivities, which we multiplied by our own heat capacities. For 19 oxide and nitride films the median was 0.8 too, but that range was 0.5 to 1.6, and it predicted the changes between one laboratory's films no better than assuming none. In–Zn and In–Ga–Zn oxides read 0.45 to 0.75, and no oxide of Hf or Zr could be checked. Other temperatures are nearly unchecked, and the cold values can be much lower still, as Si₃N₄'s was at 100 K.", "at_300_k_w_per_m_k": 0.952, "along_x_y_and_z_at_300_k_w_per_m_k": [0.981, 0.994, 0.883], "by_temperature_w_per_m_k": {"100 K": 0.446, "150 K": 0.636, "200 K": 0.777, "250 K": 0.879, "300 K": 0.952, "400 K": 1.04, "500 K": 1.1, "600 K": 1.13}}, "dielectric_response": {"method": "Perturbation theory in r²SCAN+rVV10 by our DFT code, on a shifted 2×2×2 mesh, with the ions' part from the harmonic modes at Γ. One soft mode can dominate that part in a cell.", "known_error": "These weren't themselves checked against measurements. In 356 oxide cells both constants were a median 2% above those of a method in VASP, whose static constant erred by about 25% against measured oxides. That one was 1.6 to 1.8 times too high for five of nine films with much La or Zr, and only 0.4 to 0.6 of the four highest measured constants, those of Nb₂O₅, SrTa₂O₆, LaLuO₃ and a bismuth borate.", "electronic_dielectric_constant": 4.34, "static_dielectric_constant": 18.2, "mean_born_charges_e": {"Al": 3.05, "Hf": 5.05, "O": -2.48, "Zr": 5.04}}, "run_times": ["r²SCAN+rVV10 relaxation, perturbation theory with a field and Allen–Feldman sums in our DFT code (100 atoms): 631 s on 16 vCPUs (AMD EPYC)."]}